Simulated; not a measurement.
{"formula": "Mn8Sn2B3", "space_group": "Pmmn", "property": "Mössbauer parameters", "of": {"nucleus": "119Sn"}, "method": {"name": "r²SCAN", "program": "dft", "known_error": "In our tests its isomer shifts missed 27 measured ones by 0.12 mm/s on average, and its splittings were typically a quarter off, and too large for tin(II)."}, "notes": ["The parameters are for atoms at rest. Velocities are for the γ ray of 23.87 keV. The splitting has the sign of eQVzz, for the excited level's tabulated quadrupole moment Q of −132 mb (Stone, IAEA, INDC(NDS)-0833, 2021).", "The hyperfine field rests on the calculated magnetic order, leaves out its orbital and dipolar parts, and isn't given as a value. At Sb in Pd₂MnSb it was 15% too large (Phys. Rev. C 13, OSTI 7362589).", "The isomer shift is against CaSnO₃ or SnO₂, from the density at the nucleus by a straight line that is fitted to the measured shifts of 27 sites. How well it ranks similar crystals hasn't been tested.", "Spin–orbit coupling is left out, which can move the gradients at and beside Sn. In our tests it moved some heavy elements' by next to nothing, and Bi's in Bi₂Se₃ by over half.", "The gradients are those of the magnetic state, whose order, uneven filling of the orbitals or slight distortion can give a site a gradient or an asymmetry that the structure's symmetry forbids.", "The remaining notes are on the crystal's structure and ground state.", "r²SCAN can give a metal moments that are too large, or that the real one lacks, and can choose the wrong order.", "r²SCAN's large moments on Mn made several metals' volumes over 5% too large in our tests."], "structure": {"origin_choice": 2, "cell": {"a": 3.06, "b": 15.692, "c": 6.969}, "sites": [["Mn", "2a", 0.25, 0.25, 0.1124], ["Mn", "2b", 0.25, 0.75, 0.2943], ["Mn", "4e", 0.25, 0.0351, 0.2444], ["Mn", "4e", 0.25, 0.1061, 0.6303], ["Mn", "4e", 0.25, 0.6661, 0.64], ["Sn", "4e", 0.25, 0.6163, 0.0358], ["B", "2a", 0.25, 0.25, 0.4858], ["B", "4e", 0.25, 0.5298, 0.5284]], "relaxed_in": "r²SCAN", "starting_structure": "a guess, made by putting other elements into a known structure and scaling its cell"}, "values": {"sites": {"Sn": {"isomer_shift_mm_per_s": 1.7, "quadrupole_splitting_mm_per_s": -1.27, "Vzz_1e21_V_per_m2": 15.0, "asymmetry": 0.37, "Vzz_axis": "along a (towards a neighbouring Sn)", "contact_hyperfine_field_T": null}}}, "ground_state": {"method": "r²SCAN", "program": "dft", "energy_above_hull_meV_per_atom": 78, "magnetic_order": "antiferromagnetic"}, "notes_on_the_results": {"notes": ["At Sn the calculation gives a contact hyperfine field of size 1.3 T.", "By Löwdin's projections, Sn's valence shell holds 1.47 s and 3.31 p electrons, of which the p orbital along the axis of Vzz holds 0.93 electrons, and the two across it 1.19 each on average. These counts move charge from anions to cations, so they compare only between sites with like neighbours, and to about 0.03 electron. In our tests such counts followed large changes of a gradient, but not always those of about 10%. In a few test crystals an s electron was worth about +3.6 mm/s of shift, and a p electron −0.4."]}, "run_times": {"this_property": ["r²SCAN single point with electric field gradients, 2 runs (52 atoms, spin-polarised): 2.5 min (80 k-points) and 3.8 min (162 k-points) on 16 vCPUs (AMD EPYC).", "r²SCAN single point (52 atoms, 144 k-points, spin-polarised): 4.3 min on 16 vCPUs (AMD EPYC).", "Together these used 2.8 vCPU-hours."]}}